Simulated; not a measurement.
{"formula": "TiRh", "space_group": "P4/mmm", "property": "surface energy and work function", "of": {"face": "(1 0 0)", "termination": "half a plane of Rh, with Ti at 1.47 Å beneath it as cut"}, "method": {"name": "r²SCAN on a slab", "program": "dft"}, "notes": ["The cut leaves half of one plane on each side, and a face that ends in a whole plane can have very different values.", "The cut breaks 40.0 Ti–Rh (2.69 Å), 10.0 Rh–Rh (2.94 Å) and 10.0 Ti–Ti (2.94 Å) bonds per nm², for the two new faces together.", "The slab is bare and stoichiometric. A learned potential (PET-OMat) chose its cut and starting positions, from which r²SCAN relaxed it, with its middle held.", "The remaining notes are on the crystal's structure and ground state.", "A real form can lie above another if it is made at high pressure or temperature. DFT can also misrank two forms, as r²SCAN puts rutile above anatase, and hcp Co above bcc."], "caution": "Some of these results are doubtful; see the notes after them.", "values": {"surface_energy_J_per_m2": null, "work_function_eV": null}, "structure": {"cell": {"a": 2.945, "c": 3.395}, "sites": [["Ti", "1a", 0, 0, 0], ["Rh", "1d", 0.5, 0.5, 0.5]], "relaxed_in": "r²SCAN", "starting_structure": "a calculated one from the Materials Project", "slab": {"atoms": 32, "thickness_A": 11.8, "surface_cell": {"a": 2.94, "b": 13.58, "gamma": 90.0}}}, "ground_state": {"method": "r²SCAN", "program": "dft", "energy_above_hull_meV_per_atom": 24, "magnetic_order": "antiferromagnetic", "kind_of_order_is_decided_in_this_method": false}, "notes_on_the_results": {"notes": ["The slab, or the cell that it's set against, may not have kept the crystal's state of spins and orbitals. So its figures are unreliable, and none is given as a value.", "The remaining notes are on the crystal's structure and ground state.", "The crystal lies 24 meV per atom above another structure of this formula, one built by analogy with a form of ZrRh, in space group Cmcm.", "The magnetic order is undecided, since the lowest states are too close to rank with confidence. DFT often gives a metal weak moments that the real one lacks, so this one's may not be real."], "on_the_method": {"known_error": "None applies, since it gives no value."}}, "run_times": {"this_property": ["The learned potential PET-OMat, first guess at the structure, which DFT may not use (4 atoms): 12 s on 4 vCPUs (Intel Xeon).", "The learned potential PET-OMat, screening and relaxations of candidate slabs, 3 runs (at most 96 atoms): from 22 s (1 face) to 78 s (12 faces) on 16 vCPUs (Intel Xeon), summing to 2.1 min.", "r²SCAN relaxation in a fixed cell, 7 runs (spin-polarised, cell with vacuum): from 94 s (8 atoms, 169 k-points, 5 steps) to 5.2 min (16 atoms, 78 k-points, 4 steps) on 16 vCPUs, summing to 20 min.", "r²SCAN relaxation in a fixed cell (32 atoms, 39 k-points, spin-polarised, cell with vacuum, 9 steps): 67 min on 32 vCPUs (Intel Xeon).", "r²SCAN single point, 6 runs: from 29 s (20 atoms, 133 k-points, cell with vacuum) to 3.2 min (32 atoms, 76 k-points, spin-polarised, cell with vacuum) on 16 vCPUs, summing to 7.4 min.", "r²SCAN single point, 7 runs: from 14 s (8 atoms, 1,690 k-points) to 1.9 min (8 atoms, 361 k-points, spin-polarised, cell with vacuum) on 4 vCPUs (AMD EPYC), summing to 5.9 min.", "r²SCAN relaxation in a fixed cell, with its SCF unconverged (32 atoms, 39 k-points, spin-polarised, cell with vacuum, 2 steps): 12 min on 16 vCPUs (AMD EPYC).", "Together these used 47 vCPU-hours.", "These runs were for 6 cuts of its faces together."]}}